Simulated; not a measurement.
{"formula": "V2WPd", "space_group": "Cmmm", "property": "magnetic ordering temperature, exchange couplings and magnons", "method": {"name": "r²SCAN linear response, with a classical Monte Carlo", "program": "The DFT code and UppASD 6.0.2"}, "notes": ["The spins are turned slightly, with all the electrons free to relax, and the energy is mapped on E = −Σ J e·e over pairs of unit vectors, so a positive J favours parallel spins.", "The model leaves out anisotropy, which can hold a collinear order against a small gain.", "The Curie–Weiss temperature is much rougher than an ordering temperature, and can have the wrong sign where couplings compete.", "A coupling's neighbours are the number of such pairs that an atom of its first site has, on average.", "The values leave out spin–orbit coupling.", "The remaining notes are on the crystal's structure and ground state.", "r²SCAN can give a metal moments that are too large, or that the real one lacks, and can choose the wrong order."], "caution": "Some of these results are doubtful; see the notes after them.", "values": {"neel_temperature_K": null, "mean_field_temperature_K": null, "curie_weiss_temperature_K": -932, "model_keeps_the_order": false, "magnon_bandwidth_meV": null, "mean_spins_with_what_they_induce_μB": {"V": 1.07}, "chief_couplings": [{"pair": "V–V", "distance_Å": 2.66, "neighbours": 4, "spins": "opposed", "J_meV": -42.9}, {"pair": "V–V", "distance_Å": 3.18, "neighbours": 2, "spins": "parallel", "J_meV": -15.1}, {"pair": "V–V", "distance_Å": 4.28, "neighbours": 2, "spins": "parallel", "J_meV": -3.1}, {"pair": "V–V", "distance_Å": 4.31, "neighbours": 1, "spins": "opposed", "J_meV": 4.2}, {"pair": "V–V", "distance_Å": 4.98, "neighbours": 4, "spins": "opposed", "J_meV": -2.0}, {"pair": "V–V", "distance_Å": 5.33, "neighbours": 4, "spins": "parallel", "J_meV": -5.7}, {"pair": "V–V", "distance_Å": 5.36, "neighbours": 2, "spins": "opposed", "J_meV": -3.9}]}, "structure": {"cell": {"a": 3.179, "b": 4.278, "c": 8.525}, "sites": [["V", "4k", 0, 0, 0.2529], ["W", "2b", 0.5, 0, 0], ["Pd", "2c", 0.5, 0, 0.5]], "relaxed_in": "r²SCAN", "starting_structure": "a calculated one from the Alexandria database"}, "ground_state": {"method": "r²SCAN", "program": "dft", "energy_above_hull_meV_per_atom": 66, "magnetic_order": "antiferromagnetic"}, "notes_on_the_results": {"notes": ["The state that began with all its spins parallel has lost its moments, and lies 7.4 meV per spin above this order in r²SCAN, which is far less than parallel spins do in the model. So its spins don't follow the model, and none of these values can be relied on.", "In this calculation it is a metal.", "All of one atom's couplings add up to: V +125 meV. In such a sum each counts as positive where it favours this order. The model fades them out between 12 and 24 Å, and each sum is of the faded ones, though the chief couplings are given whole. In the model, parallel spins lie 183 meV per spin above this order, with the structure held.", "Cooled in UppASD, the model ends in a spiral or canted state, 17 meV per spin below this order. That gain is 21.9% of the cooled state's energy. In that state the V–V pairs at 2.66 Å that are opposed in this order have a mean cosine of −0.71, and the V–V pairs at 3.18 Å that are parallel in this order have a mean cosine of 0.00.", "In a classical Monte Carlo (UppASD) the cooled state orders at 400 K, against 612 K in mean field. Since that state isn't the collinear order that was calculated, neither of its temperatures is given as a value. Couplings from small turns may not hold so far from the calculated order, so they suggest only that turning some spins would lower it. In one direction its order has next to no stiffness, since its layers or chains are hardly coupled or since couplings cancel, and a lone layer or chain of such spins never quite orders. So the Monte Carlo's figure is only an estimate: the temperature at which the order spreads across the finite sample that was simulated, or across one of its layers. Whether and where the real crystal orders would depend on its anisotropy and on quantum fluctuations, which are left out.", "The response is on a k-mesh of 960 points, with a smearing of 0.1 eV.", "A metal's distant couplings converge slowly. In our test on 142 metals of up to 16 atoms, by the force theorem, a k-mesh 1.5 times as fine, with the couplings faded out by 36 Å, changed the mean-field temperature by a median 1%. It changed those stiffnesses and magnon speeds that we would give as values by a median 3%, and one in ten by over 14%, and it reversed the order's stability against small turns in 9 of the metals."]}, "run_times": {"this_property": ["r²SCAN single point (8 atoms, 200 k-points, spin-polarised, light settings): 9 s on 4 vCPUs (AMD EPYC).", "r²SCAN single point with exchange couplings (8 atoms, 960 k-points, spin-polarised): 6.2 min on 16 vCPUs (Intel Xeon).", "UppASD, classical Heisenberg Monte Carlo temperature scan with the model's ground state (4 spins and 4,012 couplings per cell, supercells of some thousands of spins): 23 min on 4 vCPUs (AMD EPYC).", "Together these used 3.2 vCPU-hours."]}}